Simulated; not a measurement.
{"material": "amorphous Al₈₉Y₁₁ oxide", "family": "amorphous high-κ oxides", "design": {"base": "Al", "second": "Y", "second_percent": 11, "third": null, "third_percent": 0, "fourth": null, "fourth_percent": 0, "nitrogen": 0}, "nominal_atomic_percent": {"Al": 35.6, "O": 60.0, "Y": 4.4}, "method": "One cell of this glass, which learned potentials quenched from the melt and DFT then relaxed. One cell's values scatter about the glass's. Springs kept the hot anions from pairing. So fast a quench leaves more disorder than a real glass has, and the composition may really crystallise or unmix. VASP then calculated the cells in r²SCAN+rVV10 at one k-point, without spin. A cell counts as relaxed if no force is over 0.15 eV/Å. A learned potential proposes how the ions follow a strain or a field, and directions in which it slides are pinned. That can leave one cell's modulus a fifth too high. The moduli are Voigt's averages, an upper bound. Neighbours are counted within 1.32 times the cation's usual distance to its three nearest anions, and their means are over the cations. The mean bond length averages each kind of bond's median. The formation energy is from the elements' crystals and molecules, whose runs had their own cutoff and k-meshes, with no correction. The electrons' responses are plain r²SCAN's. The spectrum is of independent electrons on a finer mesh, with the empty bands raised by HSE06's shift. Tauc's line is fitted where α is 30,000 to 200,000 per cm, and no gap is given where it ends well below the cells' lowest transitions. The index is at 633 nm, from ε∞ in a finite field, with that spectrum's dispersion.", "check_against_measurements": {"summary": "Against measurements on dense films and bulk glasses of oxides and oxynitrides, this method's mean error, and its root-mean-square error in a change, were: density 1% low and 5% (45 cases); Young's modulus 18% low and 21% (29 cases); index 1% high and 3% (34 cases); dielectric constant κ 3% low and 37% (76 cases); Tauc gap 13% low and 23% (31 cases, and 1 with no value). Over amorphous materials of all sorts, they were 1% high and 2% for 50 bond lengths, and 1% high and 13% for 53 coordination numbers. No formation energy or thermal conductivity was compared.", "properties": {"density": {"bar": "met", "least_change_taken_as_resolved": "12%"}, "Young's modulus": {"bar": "missed, with an error in a change of 21% (23% among films), against a bar of 11% and 64% for predicting no change", "least_change_taken_as_resolved": "26%"}, "refractive index": {"bar": "missed, with an error in a change of 4.1% among films, against a bar of 3.5% and 19% for predicting no change", "least_change_taken_as_resolved": "7%"}, "dielectric constant κ": {"bar": "missed, with an error in a change of 37% (45% among films), against a bar of 15% and 90% for predicting no change", "least_change_taken_as_resolved": "57%"}, "Tauc gap": {"bar": "missed, with an error in a change of 23%, against a bar of 9% and 39% for predicting no change", "least_change_taken_as_resolved": "26%"}, "mean bond length": {"bar": "missed, with an error in a change of 2.7% among films, against a bar of 2% and 22% for predicting no change", "least_change_taken_as_resolved": "4%"}, "mean coordination number": {"bar": "missed, with an error in a change of 13% (15% among films), against a bar of 10% and 69% for predicting no change", "least_change_taken_as_resolved": "17%"}}}, "atoms_in_the_cell": {"Al": 36, "O": 60, "Y": 4}, "density_g_per_cm3": 3.329, "youngs_modulus_gpa": 141.017, "mean_coordination": 4.775, "mean_bond_length_angstrom": 1.872, "formation_energy_ev_per_atom": -3.277, "static_dielectric_constant": 9.117, "refractive_index": 1.694, "tauc_gap_ev": 5.855, "bulk_modulus_gpa": 105.948, "shear_modulus_gpa": 55.164, "electronic_dielectric_constant": 2.823, "hse06_gap_between_levels_at_gamma_ev": 5.549, "failures": [], "structure_from_the_learned_potential": {"cubic_cell_side_angstrom": 10.466, "positions_angstrom": {"Al": [[2.272, 8.505, 0.471], [7.223, 5.994, 6.378], [7.182, 4.904, 8.871], [8.339, 4.102, 0.964], [0.829, 4.818, 3.099], [2.381, 10.334, 8.438], [8.62, 9.963, 3.59], [2.945, 1.471, 4.336], [3.763, 4.501, 3.716], [3.936, 3.289, 6.318], [3.404, 8.794, 3.188], [7.129, 1.829, 8.169], [10.042, 1.882, 4.453], [0.435, 7.626, 4.266], [1.032, 2.933, 7.607], [8.448, 3.991, 3.931], [5.056, 10.334, 9.309], [4.857, 5.391, 0.6], [1.167, 0.352, 2.583], [6.056, 7.944, 7.766], [1.598, 5.133, 6.018], [8.568, 6.865, 2.961], [5.228, 7.049, 2.612], [1.016, 3.181, 0.578], [3.281, 3.83, 9.471], [5.021, 0.346, 6.556], [10.135, 8.445, 0.641], [7.482, 1.062, 5.207], [5.697, 2.557, 0.331], [5.997, 10.145, 1.683], [3.432, 1.805, 1.729], [7.953, 9.434, 8.896], [5.937, 8.505, 4.609], [9.103, 4.137, 6.953], [7.458, 7.041, 0.215], [4.207, 5.818, 8.048]], "O": [[8.769, 7.508, 1.303], [8.175, 5.432, 10.264], [8.035, 2.337, 4.178], [6.02, 5.682, 7.72], [0.318, 4.708, 7.31], [9.935, 2.509, 6.538], [7.252, 7.733, 9.104], [4.371, 7.633, 7.959], [4.051, 1.605, 5.664], [2.801, 5.944, 6.997], [2.133, 5.116, 4.258], [1.531, 9.113, 7.462], [1.233, 1.199, 4.386], [3.025, 0.211, 2.953], [1.284, 1.213, 8.131], [5.887, 6.809, 0.919], [3.397, 2.788, 3.235], [7.826, 3.435, 8.102], [8.174, 4.979, 2.52], [6.87, 7.192, 3.497], [9.146, 8.768, 7.666], [5.944, 4.3, 10.146], [10.325, 6.285, 3.244], [3.271, 7.829, 1.702], [8.418, 0.752, 8.603], [4.565, 5.304, 2.355], [0.945, 9.341, 1.521], [4.641, 9.438, 5.572], [7.017, 9.985, 4.566], [5.226, 9.04, 2.798], [4.172, 3.806, 7.972], [4.677, 4.354, 5.184], [0.716, 6.845, 5.831], [9.882, 0.717, 2.798], [5.833, 1.586, 9.32], [1.586, 3.436, 9.348], [3.971, 0.373, 7.955], [1.65, 1.635, 1.317], [6.483, 1.474, 6.555], [9.171, 9.564, 10.235], [6.629, 7.595, 6.095], [8.503, 5.789, 7.64], [6.145, 9.655, 0.024], [10.208, 3.6, 3.866], [2.15, 3.366, 6.275], [3.107, 9.749, 9.968], [7.329, 2.651, 1.017], [9.336, 8.384, 3.85], [1.498, 4.47, 1.583], [4.308, 7.401, 4.19], [1.869, 8.626, 4.153], [9.752, 3.103, 0.582], [3.657, 5.559, 9.775], [3.89, 3.02, 0.435], [5.095, 1.2, 1.478], [8.121, 4.769, 5.458], [9.187, 0.408, 5.193], [7.67, 10.281, 2.123], [0.887, 7.673, 10.062], [6.228, 9.724, 7.929]], "Y": [[8.838, 1.042, 0.754], [3.008, 7.963, 6.114], [0.014, 7.109, 7.955], [10.13, 0.124, 7.151]]}}, "structure_relaxed_by_dft": {"cubic_cell_side_angstrom": 10.449, "positions_angstrom": {"Al": [[2.284, 8.471, 0.477], [7.19, 5.976, 6.347], [7.179, 4.906, 8.843], [8.326, 4.098, 0.946], [0.829, 4.805, 3.092], [2.365, 10.317, 8.444], [8.611, 9.952, 3.588], [2.945, 1.462, 4.339], [3.768, 4.492, 3.717], [3.94, 3.281, 6.317], [3.402, 8.786, 3.197], [7.109, 1.833, 8.155], [10.027, 1.886, 4.468], [0.433, 7.611, 4.261], [1.025, 2.925, 7.595], [8.421, 3.982, 3.904], [5.035, 10.321, 9.303], [4.855, 5.377, 0.604], [1.166, 0.355, 2.58], [6.041, 7.935, 7.75], [1.594, 5.12, 6.01], [8.553, 6.853, 2.959], [5.207, 7.044, 2.6], [1.014, 3.173, 0.572], [3.278, 3.825, 9.46], [5.01, 0.334, 6.555], [10.13, 8.426, 0.652], [7.449, 1.066, 5.187], [5.69, 2.557, 0.332], [5.998, 10.121, 1.674], [3.431, 1.798, 1.733], [7.921, 9.427, 8.899], [5.924, 8.489, 4.597], [9.085, 4.133, 6.928], [7.451, 7.035, 0.216], [4.2, 5.808, 8.034]], "O": [[8.76, 7.496, 1.304], [8.173, 5.433, 10.233], [8.007, 2.334, 4.161], [6.001, 5.674, 7.703], [0.313, 4.693, 7.297], [9.92, 2.507, 6.498], [7.232, 7.719, 9.085], [4.358, 7.623, 7.95], [4.046, 1.601, 5.668], [2.807, 5.926, 6.974], [2.133, 5.097, 4.254], [1.52, 9.097, 7.461], [1.231, 1.194, 4.387], [3.024, 0.212, 2.951], [1.255, 1.208, 8.141], [5.88, 6.801, 0.914], [3.404, 2.78, 3.238], [7.82, 3.429, 8.083], [8.162, 4.979, 2.498], [6.857, 7.18, 3.487], [9.106, 8.758, 7.653], [5.949, 4.298, 10.127], [10.308, 6.268, 3.244], [3.287, 7.8, 1.711], [8.393, 0.755, 8.6], [4.568, 5.291, 2.356], [0.962, 9.32, 1.525], [4.615, 9.43, 5.543], [6.998, 9.965, 4.556], [5.218, 9.025, 2.786], [4.171, 3.8, 7.967], [4.691, 4.339, 5.18], [0.713, 6.827, 5.825], [9.869, 0.719, 2.795], [5.808, 1.591, 9.3], [1.587, 3.428, 9.328], [3.947, 0.376, 7.946], [1.655, 1.634, 1.31], [6.466, 1.47, 6.547], [9.171, 9.539, 10.215], [6.609, 7.587, 6.083], [8.476, 5.781, 7.607], [6.188, 9.662, 0.002], [10.184, 3.593, 3.849], [2.154, 3.358, 6.273], [3.123, 9.73, 9.968], [7.314, 2.648, 1.029], [9.323, 8.369, 3.847], [1.496, 4.465, 1.573], [4.303, 7.383, 4.185], [1.865, 8.613, 4.152], [9.733, 3.094, 0.56], [3.661, 5.552, 9.761], [3.893, 3.029, 0.447], [5.083, 1.183, 1.461], [8.102, 4.765, 5.43], [9.158, 0.412, 5.182], [7.665, 10.257, 2.122], [0.896, 7.655, 10.05], [6.193, 9.715, 7.905]], "Y": [[8.82, 1.036, 0.745], [2.995, 7.952, 6.112], [10.442, 7.105, 7.948], [10.104, 0.112, 7.135]]}}, "run_times": ["melt and quench on the learned potential PET-MAD-S 1.6 (with VASP's single points, to correct its pressure), 6 runs (100 atoms): 3,550 to 8,076 s each on 4 vCPUs (AMD EPYC, Intel Xeon).", "r²SCAN+rVV10 relaxation in VASP, 6 runs (100 atoms): 233 to 425 s each on 16 vCPUs (AMD EPYC, Intel Xeon).", "r²SCAN response to a field in VASP, 4 runs (100 atoms): 595 to 1,745 s each on 16 vCPUs (AMD EPYC, Intel Xeon).", "r²SCAN+rVV10 force constants in VASP, 4 runs (100 atoms): 400 to 437 s each on 16 vCPUs (AMD EPYC, Intel Xeon).", "r²SCAN+rVV10 elastic constants in VASP, 6 runs (100 atoms): 539 to 1,568 s each on 16 vCPUs (AMD EPYC, Intel Xeon).", "HSE06 levels in VASP, 4 runs (100 atoms): 137 to 217 s each on 16 vCPUs (AMD EPYC).", "r²SCAN optical spectrum in VASP, 4 runs (100 atoms): 517 to 775 s each on 16 vCPUs (AMD EPYC)."]}